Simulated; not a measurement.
{"formula": "C4H11NO2S", "space_group": "Pmn2_1", "property": "spin–orbit splittings at the band edges", "method": {"name": "r²SCAN with spin–orbit coupling", "program": "dft", "known_error": "In our tests on 11 semiconductors with no atom heavier than tellurium, r²SCAN's split-off energies were typically 5% under the measured ones (in Carrier and Wei, arXiv:cond-mat/0403409), while its gaps are usually too narrow, and its spin splittings have had only one test against measurement (Sakano et al., arXiv:1205.3005)."}, "notes": ["The bands, and so the gap, were made self-consistent with spin–orbit coupling, with no atom moved.", "Coordinates of k are in the reciprocal axes of the conventional cell.", "The remaining notes are on the crystal's structure and ground state.", "In a crystal of molecules, the gap in r²SCAN+rVV10 was typically 35 to 45% narrower than by G₀W₀ in our tests."], "structure": {"cell": {"a": 7.871, "b": 6.507, "c": 6.191}, "sites": [["C", "2a", 0, 0.1884, 0], ["C", "2a", 0, 0.2164, 0.245], ["C", "4b", 0.159, 0.1244, 0.3463], ["H", "2a", 0, 0.0237, 0.966], ["H", "4b", 0.1133, 0.2559, 0.9275], ["H", "4b", 0.11, 0.4979, 0.6252], ["H", "4b", 0.1565, 0.9589, 0.3169], ["H", "4b", 0.1627, 0.1486, 0.5205], ["H", "4b", 0.2253, 0.8127, 0.7755], ["O", "4b", 0.1574, 0.5748, 0.2078], ["N", "2a", 0, 0.539, 0.5495], ["S", "2a", 0, 0.4922, 0.2922]], "relaxed_in": "r²SCAN+rVV10", "starting_structure": "a measured one from the Crystallography Open Database"}, "values": {"r²SCAN_gap_without_the_coupling_eV": 6.7, "r²SCAN_gap_with_the_coupling_eV": 6.7, "valence_top_at": "zone-boundary point k = (0, 0.5, 0)", "conduction_bottom_at": "Γ", "valence_spin_splitting_meV": 0, "valence_spin_splitting_coefficient_α_eV_Å": "under 0.05", "conduction_spin_splitting_meV": 0, "conduction_spin_splitting_coefficient_α_eV_Å": "under 0.05"}, "ground_state": {"method": "r²SCAN+rVV10", "program": "dft", "energy_above_hull_meV_per_atom": 117, "magnetic_order": "none"}, "notes_on_the_results": {"notes": ["Without the coupling, neither edge is a threefold level that lies clear of the other bands, so no split-off energy is given.", "Spins at the valence edge: the band's two branches lie within 1 meV of each other. Near the zone-boundary point k = (0, 0.5, 0) they have no splitting that is linear in k, or one with a coefficient under 0.05 eV Å.", "Spins at the conduction edge: the band's two branches lie within 1 meV of each other. Near Γ they have no splitting that is linear in k, or one with a coefficient under 0.05 eV Å.", "The remaining notes are on the crystal's structure and ground state.", "Its volume ends 6% smaller and its cell's c ends 6% shorter than in the measured structure from which it began. The calculation leaves out thermal and zero-point expansion."]}, "run_times": {"this_property": ["r²SCAN single point (38 atoms, 36 k-points): 12 s on 4 vCPUs (Intel Xeon).", "r²SCAN single point (38 atoms, 120 k-points): 10 s on 16 vCPUs (AMD EPYC).", "r²SCAN single point with band energies (38 atoms, 36 k-points, bands at 56 k-points): 13 s on 16 vCPUs (AMD EPYC).", "r²SCAN single point with band energies, 2 runs (38 atoms, 36 k-points): 18 s (bands at 7 k-points) and 19 s (bands at 8 k-points) on 4 vCPUs (Intel Xeon).", "r²SCAN+SOC single point with band energies (38 atoms, 36 k-points, with a search for the band edges over many further k-points): 51 s on 16 vCPUs (AMD EPYC).", "Together these used 23 vCPU-minutes."]}}